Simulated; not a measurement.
{"formula": "C4H10Cl2S2Zn", "space_group": "P2_1/c", "property": "orbital make-up of the electronic states", "method": {"name": "r²SCAN+rVV10, with Löwdin's projections of the states", "program": "our DFT code", "known_error": "In our tests on 61 crystals, our DFT code and VASP agreed within 0.05 eV on a centre and 1 point on a share nine times in ten, but another choice of orbitals often changes a share by 10 to 60% of itself, and typically moves a centre by 0.1 eV, or by 0.3 for an early metal's d and 0.7 for a metal's p."}, "notes": ["Our DFT code projects the states on free atoms' orbitals, made orthogonal by Löwdin's method, and our own script averages over energy, so counts and shares are approximate.", "A shell's centre is the mean energy of the middle 80% of its filled states, over all its element's atoms, and its marks are the means around their 10% and 90% points. Its count includes its share of the bonds, so a formally empty shell has one too.", "In our tests against measurement (in arXiv:1505.05245 and arXiv:2007.11150), r²SCAN put the d states of Zn and Cd 1.6 to 3.2 eV too high.", "Energies are from the valence-band top, and states are counted down to −12 eV, or −17 for Zn 3d, C 2p, S 3p and Cl 3p. A shell may have gaps between its marks, so its centre is a mean and needn't be a level. Weight in a distant band can pull a mark far out, and the centre too.", "The shares of the highest filled and the lowest empty state are means over any states that are degenerate with them. Those within 0.3 eV can differ, since a flatter band nearby can outweigh that state.", "The remaining notes are on the crystal's structure and ground state.", "In a crystal of molecules, the gap in r²SCAN+rVV10 was typically 35 to 45% narrower than by G₀W₀ in our tests."], "caution": "Some of these results are doubtful; see the notes after them.", "values": {"filled_shells": {"Zn 3d": {"electrons_per_atom": 10.0, "centre_eV": -5.24, "lower_mark_eV": -5.6, "upper_mark_eV": -4.1}, "C 2p": {"electrons_per_atom": 3.4, "centre_eV": null, "lower_mark_eV": null, "upper_mark_eV": -2.5}, "H 1s": {"electrons_per_atom": 0.7, "centre_eV": -5.35, "lower_mark_eV": -10.5, "upper_mark_eV": -2.5}, "S 3p": {"electrons_per_atom": 4.2, "centre_eV": null, "lower_mark_eV": null, "upper_mark_eV": -0.3}, "Cl 3p": {"electrons_per_atom": 5.7, "centre_eV": -1.31, "lower_mark_eV": -3.4, "upper_mark_eV": -0.6}}, "shares_within_0.3_eV_of_the_valence_band_top_percent": {"S 3p": 63, "Cl 3p": 22, "H 1s": 5, "Zn 3d": 4, "C 2p": 4, "the rest": 2}, "shares_within_0.3_eV_of_the_conduction_band_bottom_percent": {"S 3p": 27, "C 2p": 15, "H 1s": 11, "Cl 3p": 2, "the rest": 45}, "shares_of_the_highest_filled_state_percent": {"S 3p": 68, "Cl 3p": 16, "C 2p": 5, "H 1s": 5, "Zn 3d": 4, "the rest": 2}, "shares_of_the_lowest_empty_state_percent": {"S 3p": 30, "C 2p": 15, "H 1s": 11, "Cl 3p": 1, "the rest": 42}}, "structure": {"cell": {"a": 7.18, "b": 17.217, "c": 8.995, "beta": 124.48}, "sites": [["Zn", "4e", 0.1549, 0.1076, 0.1517], ["C", "4e", 0.3242, 0.6326, 0.1821], ["C", "4e", 0.3362, 0.6468, 0.0212], ["C", "4e", 0.3816, 0.2213, 0.8425], ["C", "4e", 0.4585, 0.0244, 0.7322], ["H", "4e", 0.1583, 0.6095, 0.1374], ["H", "4e", 0.2088, 0.6896, 0.9324], ["H", "4e", 0.2347, 0.1938, 0.8271], ["H", "4e", 0.3003, 0.5943, 0.9411], ["H", "4e", 0.3041, 0.0454, 0.7146], ["H", "4e", 0.3474, 0.6867, 0.2539], ["H", "4e", 0.3618, 0.2226, 0.7134], ["H", "4e", 0.4336, 0.0172, 0.6018], ["H", "4e", 0.4014, 0.5641, 0.684], ["H", "4e", 0.4645, 0.6903, 0.5584], ["S", "4e", 0.3948, 0.182, 0.4261], ["S", "4e", 0.4662, 0.0667, 0.1477], ["Cl", "4e", 0.0087, 0.0117, 0.2177], ["Cl", "4e", 0.0617, 0.6923, 0.5625]], "relaxed_in": "r²SCAN+rVV10", "starting_structure": "a measured one from the Crystallography Open Database"}, "ground_state": {"method": "r²SCAN+rVV10", "program": "our DFT code", "energy_above_hull_meV_per_atom": 27, "magnetic_order": "none"}, "notes_on_the_results": {"notes": ["Part of C 2p lies far down, among the s bands, which pull its lower mark down to −8.9 eV, and can pull its centre too, which comes out at −4.95 eV, so neither is given as a value.", "Part of S 3p lies far down, among the s bands, which pull its lower mark down to −8.2 eV, and can pull its centre too, which comes out at −2.91 eV, so neither is given as a value.", "The rest of the states lies in shells that aren't named, such as most elements' outer s, or in no orbital, as between the atoms. At the conduction-band bottom it is so large that the named shells are a poor description. Most metals' empty p shells aren't projected on, so their neighbours' counts and shares take in part of that weight."]}, "run_times": {"this_property": ["Our DFT code, r²SCAN+rVV10 single point with density of states (76 atoms, 48 k-points, 256-point k-mesh for the density of states): 6.5 min on 16 vCPUs (Intel Xeon)."]}}